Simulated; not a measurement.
{"formula": "MnScInBr6", "space_group": "P312", "property": "orbital make-up of the electronic states", "method": {"name": "r²SCAN+U+rVV10 (U = 1.7 eV on Mn), with Löwdin's projections of the states", "program": "our DFT code", "known_error": "In our tests on eleven compounds of Cr to Ni, VASP's U, which acts on other orbitals than our DFT code's, gave the d states 1 to 9 points more of the valence edge, in one made the lowest empty state another band's, and moved the d states' centre up by up to 0.4 eV and the anion's p down by up to 0.6 in the five where those were compared, while another choice of orbitals often changes a share by 10 to 60% of itself."}, "notes": ["Our DFT code projects the states on free atoms' orbitals, made orthogonal by Löwdin's method, and our own script averages over energy, so counts and shares are approximate.", "A shell's centre is the mean energy of the middle 80% of its filled states, over all its element's atoms, and its marks are the means around their 10% and 90% points. Its count includes its share of the bonds, so a formally empty shell has one too.", "Energies are from the valence-band top, and states are counted down to −12 eV, or −17 for Sc 3d, In 5s, In 5p and Br 4p. A shell may have gaps between its marks, so its centre is a mean and needn't be a level. Weight in a distant band can pull a mark far out, and the centre too.", "The U lowers the filled states of the shell that it acts on and raises the empty ones, so these figures depend on its size.", "The shares of the highest filled and the lowest empty state are means over any states that are degenerate with them. Those within 0.3 eV can differ, since a flatter band nearby can outweigh that state.", "The rest of the states lies in shells that aren't named, such as most elements' outer s, or in no orbital, as between the atoms. Most metals' empty p shells aren't projected on, so their neighbours' counts and shares take in part of that weight.", "The d shell of Sc is wide enough to take in part of the neighbours' states, so its weight in the filled states can be too high.", "These states are calculated without spin–orbit coupling, which would split Br 4p and In 5p.", "The remaining notes are on the crystal's structure and ground state.", "In our tests on five chlorides and bromides, the gap in r²SCAN with a U was up to 1.5 eV too narrow.", "r²SCAN+U+rVV10 can choose the wrong magnetic order, or give one to a crystal that really has none."], "values": {"filled_shells": {"Mn 3d": {"electrons_per_atom": 5.2, "centre_eV": -3.91, "lower_mark_eV": -4.7, "upper_mark_eV": -1.8}, "Sc 3d": {"electrons_per_atom": 1.5, "centre_eV": null, "lower_mark_eV": null, "upper_mark_eV": -1.7}, "In 5s": {"electrons_per_atom": 1.9, "centre_eV": -2.32, "lower_mark_eV": -5.0, "upper_mark_eV": -0.2}, "In 5p": {"electrons_per_atom": 0.8, "centre_eV": null, "lower_mark_eV": null, "upper_mark_eV": -2.0}, "Br 4p": {"electrons_per_atom": 5.5, "centre_eV": -2.78, "lower_mark_eV": -4.4, "upper_mark_eV": -1.5}}, "shares_within_0.3_eV_of_the_valence_band_top_percent": {"Br 4p": 49, "In 5s": 41, "Mn 3d": 4, "Sc 3d": 3, "In 5p": 1, "the rest": 2}, "shares_within_0.3_eV_of_the_conduction_band_bottom_percent": {"Sc 3d": 85, "Br 4p": 7, "In 5p": 3, "Mn 3d": 1, "the rest": 3}, "shares_of_the_highest_filled_state_percent": {"Br 4p": 51, "In 5s": 47, "the rest": 2}, "shares_of_the_lowest_empty_state_percent": {"Sc 3d": 84, "In 5p": 8, "Br 4p": 3, "Mn 3d": 1, "the rest": 4}}, "structure": {"cell": {"a": 6.907, "c": 6.94}, "sites": [["Mn", "1a", 0, 0, 0], ["Sc", "1c", "1/3", "2/3", 0], ["In", "1f", "2/3", "1/3", 0.5], ["Br", "6l", 0.0411, 0.3371, 0.2225]], "relaxed_in": "r²SCAN+U+rVV10 (U = 1.7 eV on Mn)", "starting_structure": "a calculated one from the Alexandria database"}, "ground_state": {"method": "r²SCAN+U+rVV10", "program": "our DFT code", "energy_above_hull_meV_per_atom": 32, "magnetic_order": "antiferromagnetic"}, "notes_on_the_results": {"notes": ["Part of Sc 3d lies far down, among the s bands, which pull its lower mark down to −10.1 eV, and can pull its centre too, which comes out at −3.28 eV, so neither is given as a value.", "Part of In 5p lies far down, among the s bands, which pull its lower mark down to −15.0 eV, and can pull its centre too, which comes out at −5.38 eV, so neither is given as a value."]}, "run_times": {"this_property": ["Our DFT code, r²SCAN+U+rVV10 single point with density of states (18 atoms, 75 k-points, 400-point k-mesh for the density of states, spin-polarised): 1.7 min on 16 vCPUs (Intel Xeon)."]}}